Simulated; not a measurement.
{"material": "amorphous Ti₄₈La₃₂Nb₂₀ oxide", "nominal_atomic_percent": {"La": 10.88, "Nb": 6.8, "O": 65.99, "Ti": 16.33}, "how_its_cells_were_made": "The learned potential PET-MAD-S 1.6 cooled 6 melts of about 102 atoms (starting temperature 3300 to 4100 K) at 72 to 91 K/ps, with its pressure corrected to DFT's, to 45% of their starting temperature, and then to 300 K in a few ps. VASP, in r²SCAN+rVV10 without spin, then relaxed each glass's atoms and volume at 0 K. Springs kept the hot anions from pairing. So fast a quench leaves more disorder than a real glass has, and the composition may really crystallise or unmix.", "cell": "Number 5 of 6. One cell's values scatter about the glass's.", "atoms_in_the_cell": {"La": 11, "Nb": 7, "O": 68, "Ti": 17}, "structure": {"method": "A learned potential's quench, last relaxed in r²SCAN+rVV10 by our DFT code.", "cubic_cell_side_angstrom": 11.076, "positions_angstrom": {"La": [[6.07, 5.87, 5.7], [9.12, 11.05, 5.82], [2.26, 9.26, 10.35], [9.22, 9.04, 9.22], [5.16, 4.12, 1.25], [3.17, 5.79, 8.47], [2.49, 2.33, 9.71], [5.04, 10.82, 4.52], [3.14, 4.5, 4.33], [7.26, 5.51, 9.35], [0.49, 3.18, 2.44]], "Nb": [[9.92, 6.16, 0.8], [0.75, 2.37, 6.38], [10.56, 10.92, 1.44], [3.55, 1.11, 1.84], [0.57, 7.06, 4.05], [7.44, 0.79, 8.8], [10.91, 4.56, 8.68]], "O": [[9.43, 0.27, 8.27], [2.89, 0.03, 3.28], [4.43, 8.24, 1.43], [4.95, 9.0, 9.95], [3.61, 4.48, 10.51], [2.87, 4.72, 1.97], [5.37, 6.79, 8.18], [9.34, 4.02, 2.01], [0.48, 9.09, 8.79], [2.34, 7.25, 3.26], [0.31, 0.41, 5.73], [5.49, 0.09, 2.22], [0.49, 5.39, 1.22], [6.78, 11.0, 10.46], [3.6, 0.04, 9.05], [9.18, 4.53, 7.83], [7.34, 0.13, 4.02], [7.7, 7.14, 7.08], [7.23, 3.88, 0.04], [10.41, 1.92, 0.56], [4.88, 5.96, 3.41], [4.21, 2.49, 2.9], [9.16, 9.97, 2.29], [5.01, 3.71, 5.54], [1.12, 4.14, 7.1], [3.71, 6.38, 6.04], [8.5, 2.03, 9.85], [6.76, 4.18, 2.98], [6.67, 4.14, 7.47], [4.62, 1.9, 0.16], [0.8, 5.23, 3.93], [2.5, 6.92, 10.62], [7.84, 6.72, 4.18], [9.92, 2.45, 6.07], [1.52, 7.8, 5.7], [3.91, 3.51, 8.0], [8.22, 6.39, 1.73], [0.13, 0.83, 3.02], [5.79, 6.29, 0.15], [7.49, 1.71, 6.91], [10.15, 7.69, 11.01], [7.22, 7.92, 9.83], [1.22, 4.45, 10.0], [9.94, 8.81, 6.86], [3.67, 10.72, 0.48], [4.69, 9.36, 7.1], [2.09, 2.01, 1.12], [0.46, 9.29, 4.0], [9.64, 5.05, 10.29], [8.53, 8.97, 4.6], [2.09, 1.38, 7.38], [2.57, 8.08, 7.89], [0.98, 0.5, 9.98], [5.72, 1.55, 8.81], [8.2, 4.34, 5.11], [1.55, 2.65, 4.75], [10.38, 6.64, 5.5], [9.65, 10.71, 10.79], [4.6, 8.5, 4.55], [11.03, 2.6, 8.66], [7.9, 1.47, 1.57], [10.25, 7.33, 2.72], [4.62, 1.09, 6.41], [7.04, 8.81, 1.83], [0.32, 6.38, 8.24], [7.19, 10.03, 8.0], [0.85, 9.83, 1.18], [2.69, 10.18, 5.74]], "Ti": [[8.19, 4.97, 3.25], [8.36, 3.41, 6.61], [8.56, 2.8, 0.59], [0.6, 7.99, 7.39], [3.39, 0.05, 7.21], [8.9, 7.6, 5.81], [5.27, 2.84, 7.11], [10.41, 1.09, 9.74], [4.11, 7.53, 3.05], [3.34, 8.21, 6.15], [8.46, 8.12, 2.89], [1.24, 10.77, 4.29], [4.97, 0.3, 10.37], [5.88, 8.55, 8.43], [2.24, 5.36, 0.37], [5.93, 8.02, 0.33], [7.28, 10.95, 2.25]]}}, "density": {"method": "The volume that VASP's r²SCAN+rVV10 gave after the learned potential's quench.", "known_error": "It was 4% from the measured density (root mean square) in 45 oxide glasses and dense films.", "g_per_cm3": 4.99}, "thermal_conductivity": {"method": "Calculated by the harmonic theory of Allen and Feldman, in r²SCAN+rVV10 without spin, by our plane-wave PAW DFT code. That relaxed the cell's atoms again at its volume, to 0.003 eV/Å, and found its force constants by perturbation theory, at 500 eV and Γ. They were interpolated to 4×4×4 wavevectors, with the long-ranged forces of the Born charges. A mode's diffusivity sums its couplings to the others by the heat flux, and we gave that sum's delta function a Gaussian's standard deviation of 1 meV, which is four spacings of the lower half of the modes. The modes have Bose–Einstein statistics, and the structure is frozen at every temperature. Anharmonicity, the long free paths of sound waves, any electrons' heat and a film's interfaces are left out.", "known_error": "It usually reads low, and it failed its check on films. For about 55 bulk oxide glasses at room temperature, it gave a median 0.8 of the measured value, and 0.65 to 1.1 for eight in ten. About a quarter of those were measured as diffusivities, which we multiplied by our own heat capacities. For 19 oxide and nitride films the median was 0.8 too, but that range was 0.5 to 1.6, and it predicted the changes between one laboratory's films no better than assuming none. In–Zn and In–Ga–Zn oxides read 0.45 to 0.75, and no oxide of Hf or Zr could be checked. Other temperatures are nearly unchecked, and the cold values can be much lower still, as Si₃N₄'s was at 100 K.", "at_300_k_w_per_m_k": 0.874, "along_x_y_and_z_at_300_k_w_per_m_k": [0.936, 0.821, 0.865], "by_temperature_w_per_m_k": {"100 K": 0.424, "150 K": 0.597, "200 K": 0.722, "250 K": 0.81, "300 K": 0.874, "400 K": 0.954, "500 K": 0.999, "600 K": 1.03}}, "dielectric_response": {"method": "Perturbation theory in r²SCAN+rVV10 by our DFT code, on a shifted 2×2×2 mesh, with the ions' part from the harmonic modes at Γ. One soft mode can dominate that part in a cell.", "known_error": "These weren't themselves checked against measurements. In 356 oxide cells both constants were a median 2% above those of a method in VASP, whose static constant erred by about 25% against measured oxides. That one was 1.6 to 1.8 times too high for five of nine films with much La or Zr, and only 0.4 to 0.6 of the four highest measured constants, those of Nb₂O₅, SrTa₂O₆, LaLuO₃ and a bismuth borate.", "electronic_dielectric_constant": 4.79, "static_dielectric_constant": 24.5, "mean_born_charges_e": {"La": 4.48, "Nb": 6.1, "O": -2.55, "Ti": 4.79}}, "run_times": ["r²SCAN+rVV10 relaxation, perturbation theory with a field and Allen–Feldman sums in our DFT code (103 atoms): 594 s on 16 vCPUs (AMD EPYC)."]}